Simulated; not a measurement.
{"material": "amorphous SiO₂/largely crystalline HfO₂ with an oxide layer of 50% Al and 50% Hg", "family": "dipole layers between amorphous silica and largely crystalline hafnia", "design": {"dopant": "Hg", "codopant": "Al", "share": 50}, "added_cations_1e14_per_cm2": {"Al": 3.63, "Hg": 3.63}, "method": "Learned potentials made this structure. NEP89 quenched the two films, and PET-MAD relaxed them, and then, with every mass set to 25 u, melted the middle of the stack at 5000 K, held it at 3200 K for 4.5 ps, cooled it to 1400 K in 9 ps and then to 100 K, and relaxed it. r²SCAN at 500 eV (PAW, Γ point, dipole correction) then relaxed it for up to 12 steps, towards 0.12 eV/Å. Atoms tagged 0 stayed where the potentials put them, and those tagged 2 moved as one body. The undoped stacks' and crystalline oxides' values were calculated beforehand in the DFT code, with the same PAW files. A threshold shift is the vacuum step of a blank, which is the same stack with a layer of HfO₂, less this stack's.", "check_against_measurements": "This method missed its check: for six elements, differences between mean shifts were 0.32 V off, where 0.25 was allowed and predicting no change gives 0.44. That supports a large change's direction, and not its size. The other quantities are unchecked. Measured with Al alone, in other stacks: +40 mV for each 10¹⁴/cm² (Suarez-Segovia et al., IEEE Electron Device Letters), and +0.12 V for 0.56 nm of its oxide (Zheng et al., IEEE Transactions on Electron Devices, 2022). No measured shift was compared for Hg.", "limits": "There is no silicon channel, gate metal or fixed charge, and the layer was put at the interface by hand. The potentials have no explicit long-range electrostatics. PET-MAD's energies favour large dipoles more than r²SCAN's do, so it probably exaggerates differences between layers. The slab's free faces can set its gap. The melt's height is fixed by an assumed volume for each oxide, which the added thickness mostly repeats.", "note": "This is one small glass. Its step scatters from glass to glass by 0.6 to 1.2 V, depending on the layer, so only the mean of many is a prediction. A state's shares are as the DFT code divides it among the atoms, and another division would give other shares.", "zero_of_the_shifts": "The blank only adds HfO₂ to HfO₂, which should shift nothing, yet its vacuum step lies 0.26 ± 0.05 V from that of the stack with no layer, for an unknown cause. So the zero of these shifts is unsure by about that much, and those from the blank were mostly more negative than the measured ones.", "threshold_shift_of_all_cells_V": {"mean": -0.323, "standard_error": 0.075, "cells": 103, "mean_from_the_stack_with_no_layer": -0.052}, "r2SCAN": {"vacuum_step_hafnia_less_silica_eV": -2.876, "slab_gap_eV": 2.626, "highest_filled_state_shares": {"O": 0.86, "Si": 0.04, "Hf": 0.0, "Hg": 0.1, "Al": 0.0}, "lowest_empty_state_shares": {"O": 0.68, "Si": 0.0, "Hf": 0.31, "Hg": 0.0, "Al": 0.02}, "threshold_shift_V": 2.128, "largest_force_left_eV_per_angstrom": 2.093, "dopants": {"Al": {"effective_coordination_number": 4.42, "oxygen_bond_angstrom": 1.808, "share_of_its_oxygens_on_Si": 0.29, "share_of_its_oxygens_on_Hf": 0.64}, "Hg": {"effective_coordination_number": 1.6, "oxygen_bond_angstrom": 2.034, "share_of_its_oxygens_on_Si": 0.67, "share_of_its_oxygens_on_Hf": 0.17}}, "Si_O_Si_bridges": 42, "oxygens_on_one_Si": 12, "O_O_bonds": 1}, "structure_from_the_learned_potentials": {"cell_angstrom": [10.5, 10.5, 29.0], "elements": "O Si Si O Si Si O O O O O O O O Si Si O Si O O Si O Si O O O O O O O O O Si Si Si Si O Si O O O O O O O O O Si Si Si O O Si O Si Si Si O O Si O Si O O O O O O O O Si O O O O Hf O Hf Hf O O Hf O O Hf O O O O O O O O O Hf O O O O Hf Hf O Hf Hf Hf O O Hf O Hf O O Hf Hf Hf O Hf O Hf Hf O Hf O O O O O O O O O O O O Hf O O Hf O O Hf Hf O O Hg O O Hg O O Al O O O O Hg Al Hg Al O O Al", "tags": "001111010100100111101010100001111000001110011111100001000101111000001001212112212111211222221112121212211222212222211212111111122121111222211212111111111111111111", "positions_angstrom": [[3.792, 8.636, 7.859], [7.759, 6.128, 6.126], [8.56, 1.074, 8.853], [4.618, 1.03, 13.281], [10.24, 8.924, 8.951], [1.772, 9.803, 11.258], [2.529, 9.743, 5.93], [4.271, 4.991, 10.082], [0.84, 8.974, 7.733], [9.634, 7.451, 8.976], [9.82, 1.981, 8.262], [0.315, 0.647, 6.242], [0.475, 9.351, 10.335], [5.934, 2.507, 5.836], [5.158, 8.145, 8.6], [5.29, 2.534, 13.489], [7.246, 3.8, 9.596], [3.186, 1.013, 9.294], [2.273, 3.171, 12.743], [5.305, 6.587, 8.218], [8.203, 1.562, 14.304], [7.894, 6.068, 7.737], [4.341, 7.235, 13.672], [7.062, 10.428, 5.79], [6.55, 5.543, 11.465], [6.581, 5.103, 5.678], [7.075, 1.338, 7.988], [5.059, 8.904, 5.552], [7.426, 7.683, 5.717], [5.196, 8.344, 10.172], [1.993, 8.748, 12.42], [5.055, 3.53, 12.171], [7.744, 4.611, 10.861], [0.003, 4.905, 6.265], [1.467, 10.311, 7.015], [2.9, 5.617, 6.059], [6.392, 8.9, 7.858], [5.436, 4.038, 6.143], [4.206, 6.172, 12.436], [4.736, 8.777, 13.211], [10.438, 9.371, 14.159], [0.161, 3.307, 6.112], [8.515, 2.015, 5.939], [8.38, 3.642, 11.977], [8.971, 7.195, 15.35], [8.433, 1.411, 10.441], [2.683, 2.253, 10.275], [9.199, 2.283, 11.628], [4.979, 5.069, 11.568], [7.073, 1.446, 6.369], [10.377, 5.223, 7.864], [4.625, 1.343, 8.567], [3.629, 8.592, 6.223], [8.971, 5.461, 10.245], [6.535, 8.962, 6.219], [9.963, 1.967, 6.642], [4.356, 5.309, 8.483], [0.164, 2.742, 11.139], [9.2, 5.596, 5.544], [1.667, 2.253, 11.571], [3.007, 10.177, 10.238], [4.441, 10.128, 14.113], [9.022, 10.019, 8.691], [1.372, 5.433, 5.591], [4.016, 4.548, 5.472], [2.956, 5.472, 7.684], [5.168, 4.098, 7.758], [2.117, 0.875, 8.088], [5.319, 4.02, 17.546], [3.246, 7.139, 5.651], [9.157, 5.873, 8.717], [6.86, 2.186, 13.627], [4.179, 7.446, 23.528], [3.135, 8.258, 17.245], [0.682, 10.26, 23.483], [6.088, 4.806, 19.438], [2.629, 0.037, 18.642], [0.681, 3.64, 21.993], [4.182, 8.892, 22.006], [8.847, 2.529, 15.438], [5.934, 5.055, 21.512], [1.855, 1.81, 19.354], [7.301, 6.373, 19.551], [0.105, 1.131, 19.184], [4.181, 3.64, 21.995], [3.604, 5.669, 16.492], [9.147, 9.355, 17.166], [5.933, 10.305, 21.522], [0.68, 5.006, 23.468], [7.679, 10.26, 23.483], [7.683, 5.007, 23.468], [2.432, 5.054, 21.512], [6.569, 7.825, 17.114], [4.796, 3.346, 14.775], [8.061, 2.779, 17.279], [7.679, 2.202, 23.524], [5.368, 10.006, 15.451], [7.679, 7.447, 23.527], [4.986, 6.289, 18.558], [5.93, 6.302, 23.098], [6.121, 8.057, 19.09], [4.179, 2.2, 23.526], [0.681, 8.894, 22.008], [9.502, 5.65, 16.395], [5.764, 6.053, 16.505], [2.432, 2.526, 21.711], [9.431, 7.779, 21.717], [7.681, 8.893, 22.007], [9.43, 10.306, 21.527], [9.593, 4.88, 19.382], [5.93, 7.779, 21.715], [2.43, 10.306, 21.524], [9.43, 6.301, 23.098], [9.429, 1.059, 23.107], [2.431, 6.302, 23.098], [9.711, 3.86, 17.644], [9.44, 10.016, 19.117], [0.681, 2.202, 23.523], [7.122, 10.193, 16.728], [5.93, 1.055, 23.105], [2.887, 7.317, 14.422], [2.419, 8.328, 19.139], [2.957, 10.0, 14.812], [1.066, 8.15, 15.883], [0.628, 3.733, 19.969], [7.989, 0.075, 14.908], [7.75, 9.074, 19.831], [9.43, 2.527, 21.713], [4.185, 10.258, 23.48], [7.517, 4.917, 16.586], [4.182, 5.006, 23.469], [4.238, 3.938, 19.914], [0.572, 8.892, 19.807], [7.811, 3.698, 19.571], [3.857, 10.209, 16.997], [9.432, 5.054, 21.511], [5.929, 2.527, 21.712], [7.68, 3.641, 21.994], [2.432, 7.78, 21.716], [4.24, 8.504, 19.934], [3.209, 4.857, 18.346], [2.431, 1.057, 23.106], [2.242, 3.172, 18.043], [0.681, 7.446, 23.527], [8.921, 9.06, 12.762], [1.436, 0.713, 12.007], [9.214, 1.43, 12.998], [6.895, 8.617, 11.285], [1.014, 5.477, 15.756], [8.166, 0.932, 18.106], [2.335, 6.915, 16.136], [9.794, 6.404, 18.137], [2.059, 6.39, 18.801], [6.467, 1.756, 16.495], [5.567, 9.95, 18.06], [5.728, 2.499, 9.733], [9.886, 8.633, 15.709], [1.65, 4.231, 14.308], [1.693, 8.833, 14.192], [3.716, 1.587, 16.647], [5.477, 6.669, 14.66], [4.981, 2.692, 16.396]]}, "structure_after_r2SCAN": {"cell_angstrom": [10.5, 10.5, 29.0], "elements": "O Si Si O Si Si O O O O O O O O Si Si O Si O O Si O Si O O O O O O O O O Si Si Si Si O Si O O O O O O O O O Si Si Si O O Si O Si Si Si O O Si O Si O O O O O O O O Si O O O O Hf O Hf Hf O O Hf O O Hf O O O O O O O O O Hf O O O O Hf Hf O Hf Hf Hf O O Hf O Hf O O Hf Hf Hf O Hf O Hf Hf O Hf O O O O O O O O O O O O Hf O O Hf O O Hf Hf O O Hg O O Hg O O Al O O O O Hg Al Hg Al O O Al", "tags": "001111010100100111101010100001111000001110011111100001000101111000001001212112212111211222221112121212211222212222211212111111122121111222211212111111111111111111", "positions_angstrom": [[3.792, 8.636, 7.859], [7.759, 6.128, 6.126], [8.561, 1.063, 8.83], [4.56, 0.882, 13.008], [10.243, 8.917, 8.942], [1.778, 9.803, 11.229], [2.529, 9.743, 5.93], [4.247, 4.959, 10.06], [0.84, 8.974, 7.733], [9.637, 7.45, 8.963], [9.82, 1.981, 8.262], [0.315, 0.647, 6.242], [0.484, 9.316, 10.334], [5.934, 2.507, 5.836], [5.158, 8.145, 8.6], [5.186, 2.382, 13.326], [7.26, 3.831, 9.596], [3.187, 1.007, 9.281], [2.223, 3.165, 12.676], [5.305, 6.587, 8.218], [8.147, 1.53, 14.198], [7.894, 6.068, 7.737], [4.232, 7.138, 13.603], [7.062, 10.428, 5.79], [6.489, 5.513, 11.491], [6.581, 5.103, 5.678], [7.075, 1.338, 7.988], [5.059, 8.904, 5.552], [7.426, 7.683, 5.717], [5.216, 8.362, 10.169], [2.034, 8.775, 12.413], [5.002, 3.472, 12.114], [7.723, 4.64, 10.873], [0.003, 4.905, 6.265], [1.467, 10.311, 7.015], [2.9, 5.617, 6.059], [6.392, 8.9, 7.858], [5.436, 4.038, 6.143], [4.07, 6.079, 12.386], [4.683, 8.664, 13.176], [10.454, 9.326, 14.126], [0.161, 3.307, 6.112], [8.515, 2.015, 5.939], [8.362, 3.644, 11.971], [8.946, 7.172, 15.183], [8.389, 1.419, 10.406], [2.679, 2.255, 10.243], [9.166, 2.288, 11.571], [4.926, 5.016, 11.544], [7.073, 1.446, 6.369], [10.377, 5.223, 7.864], [4.625, 1.343, 8.567], [3.629, 8.592, 6.223], [8.932, 5.519, 10.267], [6.535, 8.962, 6.219], [9.963, 1.967, 6.642], [4.356, 5.309, 8.483], [0.13, 2.741, 11.074], [9.2, 5.596, 5.544], [1.63, 2.247, 11.499], [3.024, 10.173, 10.229], [4.397, 10.062, 13.956], [9.026, 10.011, 8.694], [1.372, 5.433, 5.591], [4.016, 4.548, 5.472], [2.956, 5.472, 7.684], [5.168, 4.098, 7.758], [2.117, 0.875, 8.088], [5.233, 4.013, 17.391], [3.246, 7.139, 5.651], [9.157, 5.873, 8.717], [6.757, 2.098, 13.575], [4.164, 7.42, 23.297], [3.3, 8.164, 17.041], [0.666, 10.234, 23.252], [6.079, 4.768, 19.239], [2.505, -0.163, 18.401], [0.666, 3.615, 21.762], [4.166, 8.866, 21.775], [8.784, 2.544, 15.291], [5.918, 5.03, 21.28], [1.905, 1.442, 19.547], [7.192, 6.374, 19.336], [0.154, 1.024, 19.27], [4.165, 3.614, 21.764], [3.469, 5.47, 16.394], [9.081, 9.26, 17.072], [5.918, 10.28, 21.29], [0.665, 4.98, 23.237], [7.663, 10.234, 23.251], [7.668, 4.981, 23.237], [2.416, 5.028, 21.281], [6.441, 7.767, 16.969], [4.532, 3.005, 14.644], [8.097, 2.725, 17.166], [7.663, 2.176, 23.293], [5.322, 10.106, 15.308], [7.663, 7.421, 23.296], [4.782, 6.186, 18.48], [5.914, 6.276, 22.867], [6.038, 7.99, 18.936], [4.163, 2.174, 23.295], [0.666, 8.868, 21.777], [9.37, 5.599, 16.197], [5.642, 6.004, 16.42], [2.416, 2.5, 21.48], [9.416, 7.753, 21.485], [7.665, 8.867, 21.776], [9.414, 10.28, 21.295], [9.728, 4.774, 19.151], [5.914, 7.753, 21.484], [2.415, 10.281, 21.293], [9.414, 6.275, 22.867], [9.414, 1.033, 22.876], [2.415, 6.276, 22.867], [9.764, 3.794, 17.411], [9.375, 9.941, 19.002], [0.665, 2.176, 23.292], [7.101, 10.145, 16.621], [5.915, 1.029, 22.874], [2.8, 7.253, 14.392], [2.373, 8.189, 18.925], [2.941, 9.998, 14.759], [1.057, 8.144, 15.943], [0.858, 3.729, 19.632], [7.963, 0.059, 14.842], [7.684, 9.041, 19.614], [9.414, 2.501, 21.482], [4.169, 10.232, 23.249], [7.416, 4.867, 16.502], [4.166, 4.98, 23.237], [4.211, 3.816, 19.708], [0.549, 8.797, 19.604], [7.847, 3.684, 19.323], [3.823, 10.078, 16.836], [9.416, 5.028, 21.28], [5.913, 2.501, 21.481], [7.664, 3.615, 21.763], [2.416, 7.754, 21.485], [4.163, 8.485, 19.724], [3.091, 4.671, 18.25], [2.415, 1.031, 22.875], [2.753, 2.422, 17.77], [0.665, 7.42, 23.296], [9.03, 9.02, 12.621], [1.403, 0.714, 11.956], [9.168, 1.397, 12.917], [6.978, 8.62, 11.18], [0.907, 5.45, 15.62], [8.241, 0.893, 17.973], [2.231, 6.79, 16.107], [9.698, 6.327, 17.939], [1.952, 6.297, 18.382], [6.463, 1.714, 16.457], [5.495, 9.937, 17.899], [5.759, 2.522, 9.652], [9.871, 8.572, 15.637], [1.589, 4.253, 14.176], [1.674, 8.779, 14.17], [3.804, 1.733, 17.046], [5.365, 6.533, 14.571], [5.075, 2.7, 16.266]]}, "run_times": ["melt and quench of 2 cells with the learned potential PET-MAD, 64 runs (162 atoms): 2,296 to 6,358 s each on 4 vCPUs (AMD EPYC, Intel Xeon).", "r²SCAN relaxation, 126 runs (162 atoms): 115 to 1,462 s each on 16 vCPUs (AMD EPYC, Intel Xeon).", "HSE06 single point, 4 runs (162 atoms): 617 to 666 s each on 16 vCPUs (AMD EPYC)."]}